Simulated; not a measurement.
{"series": "on hydroxylated monoclinic HfO₂(001), with 7.6 bridging OH per nm²: first a precursor of Zr binds at O–H and loses NMe₂ as HNMe₂; and in this step H₂O replaces the grafted group's NMe₂ with OH, releasing HNMe₂", "what_changes": "the rest of the precursor", "about": "These values are gathered from the members' own records, and the series may have further members that aren't given here. A pair of members is compared in the methods that have both. The methods disagree on it if two put it in opposite orders, each by more than any stated margin, and it's otherwise too close to tell if one is within that margin. Signs are counted likewise. A percentage is null where the mean size is within the margin. Agreement between methods doesn't show that they're right.", "quantities": [{"quantity": "the adsorption energy, in eV", "methods_and_checks": ["Plane-wave PAW DFT on slabs in VASP 6.6.1, with no zero-point terms. A learned potential proposed the structures, r²SCAN+rVV10 converged them, and any other method is a single point on those. This sort of step missed our check against measurements. Against 4 measured apparent activation energies, of silanes with silica's OH and of water with Al–CH₃, with zero-point terms added, r²SCAN+rVV10 was off by 0.27 eV on average (31% of their mean size), and too low in 2. On the same structures the error was 0.26 eV (30%) in HSE06-D3(BJ), 0.28 eV (33%) in rev-vdW-DF2, 0.48 eV (56%) in RPBE. Of 5 differences over 0.3 eV between those cases, r²SCAN+rVV10 had the right sign in 3, and was off by 0.45 eV (55%) on average. One reference was measured in supercritical CO₂, and one is our slope through two measured rates. No barrier of a metal precursor, or on a nitride, was checked. As a rough test of energies, one molecule's ligand exchanges in r²SCAN+rVV10 released this share of a whole cycle's measured heat, which includes the film's condensation: 72% for Al₂O₃. These checks, and any counts of repeated searches, are from calculations in our DFT code, another code. On our DFT code's structures for 81 cases, VASP's barriers and energies differed from that code's by a mean 0.016 eV in r²SCAN+rVV10 (1.4% of their mean size), by 0.009 eV or less in HSE06-D3(BJ) and RPBE (under 1%), and by 0.031 eV in rev-vdW-DF2 (3%). In the 38 quickest of 64 cases that were repeated whole, r²SCAN+rVV10's values differed by a median 0.013 eV (1%). But three of those searches ended with another path or site, and had values up to fourfold, or 1.5 eV, apart. RPBE has no dispersion term, so can put a state that dispersion binds, as it does a large adsorbed molecule, far too high. The methods' agreement is therefore also counted without it."], "members": [{"member": "Zr(NMe₂)₄", "note": "Its own record lists a doubt. Its largest rise ends at a product far above its lowest.", "r²SCAN+rVV10": -1.08, "HSE06-D3(BJ)": -0.92, "rev-vdW-DF2": -0.89, "RPBE": -0.1}, {"member": "ZrCp(NMe₂)₃", "note": "Its own record lists a doubt. Its largest rise ends at a product far above its lowest.", "r²SCAN+rVV10": -1.0, "HSE06-D3(BJ)": -0.86, "rev-vdW-DF2": -0.84, "RPBE": -0.2}], "agreement": {"margin": 0.03, "all methods but RPBE": {"on_each_member's_sign": {"agree": 2, "disagree": 0}, "on_each_pair's_order": {"agree": 1, "disagree": 0}}, "all methods": {"on_each_member's_sign": {"agree": 2, "disagree": 0}, "on_each_pair's_order": {"agree": 0, "disagree": 1}}, "HSE06-D3(BJ) against r²SCAN+rVV10": {"on_each_member's_sign": {"agree": 2, "disagree": 0}, "on_each_pair's_order": {"agree": 1, "disagree": 0}, "mean_difference": 0.15, "mean_absolute_difference_as_percent_of_the_mean_size": 14.4, "mean_absolute_difference_in_changes_between_members_as_percent_of_their_mean_size": 25.0}, "rev-vdW-DF2 against r²SCAN+rVV10": {"on_each_member's_sign": {"agree": 2, "disagree": 0}, "on_each_pair's_order": {"agree": 1, "disagree": 0}, "mean_difference": 0.175, "mean_absolute_difference_as_percent_of_the_mean_size": 16.8, "mean_absolute_difference_in_changes_between_members_as_percent_of_their_mean_size": 37.5}, "RPBE against r²SCAN+rVV10": {"on_each_member's_sign": {"agree": 2, "disagree": 0}, "on_each_pair's_order": {"agree": 0, "disagree": 1}, "mean_difference": 0.89, "mean_absolute_difference_as_percent_of_the_mean_size": 85.6, "mean_absolute_difference_in_changes_between_members_as_percent_of_their_mean_size": 225.0}}}, {"quantity": "the reaction energy, in eV", "methods_and_checks": ["Plane-wave PAW DFT on slabs in VASP 6.6.1, with no zero-point terms. A learned potential proposed the structures, r²SCAN+rVV10 converged them, and any other method is a single point on those. This sort of step missed our check against measurements. Against 4 measured apparent activation energies, of silanes with silica's OH and of water with Al–CH₃, with zero-point terms added, r²SCAN+rVV10 was off by 0.27 eV on average (31% of their mean size), and too low in 2. On the same structures the error was 0.26 eV (30%) in HSE06-D3(BJ), 0.28 eV (33%) in rev-vdW-DF2, 0.48 eV (56%) in RPBE. Of 5 differences over 0.3 eV between those cases, r²SCAN+rVV10 had the right sign in 3, and was off by 0.45 eV (55%) on average. One reference was measured in supercritical CO₂, and one is our slope through two measured rates. No barrier of a metal precursor, or on a nitride, was checked. As a rough test of energies, one molecule's ligand exchanges in r²SCAN+rVV10 released this share of a whole cycle's measured heat, which includes the film's condensation: 72% for Al₂O₃. These checks, and any counts of repeated searches, are from calculations in our DFT code, another code. On our DFT code's structures for 81 cases, VASP's barriers and energies differed from that code's by a mean 0.016 eV in r²SCAN+rVV10 (1.4% of their mean size), by 0.009 eV or less in HSE06-D3(BJ) and RPBE (under 1%), and by 0.031 eV in rev-vdW-DF2 (3%). In the 38 quickest of 64 cases that were repeated whole, r²SCAN+rVV10's values differed by a median 0.013 eV (1%). But three of those searches ended with another path or site, and had values up to fourfold, or 1.5 eV, apart. RPBE has no dispersion term, so can put a state that dispersion binds, as it does a large adsorbed molecule, far too high. The methods' agreement is therefore also counted without it."], "members": [{"member": "Zr(NMe₂)₄", "note": "Its own record lists a doubt. Its largest rise ends at a product far above its lowest.", "r²SCAN+rVV10": -1.01, "HSE06-D3(BJ)": -0.92, "rev-vdW-DF2": -0.98, "RPBE": -1.74}, {"member": "ZrCp(NMe₂)₃", "note": "Its own record lists a doubt. Its largest rise ends at a product far above its lowest.", "r²SCAN+rVV10": -1.25, "HSE06-D3(BJ)": -1.21, "rev-vdW-DF2": -1.22, "RPBE": -2.08}], "agreement": {"margin": 0.03, "all methods but RPBE": {"on_each_member's_sign": {"agree": 2, "disagree": 0}, "on_each_pair's_order": {"agree": 1, "disagree": 0}}, "all methods": {"on_each_member's_sign": {"agree": 2, "disagree": 0}, "on_each_pair's_order": {"agree": 1, "disagree": 0}}, "HSE06-D3(BJ) against r²SCAN+rVV10": {"on_each_member's_sign": {"agree": 2, "disagree": 0}, "on_each_pair's_order": {"agree": 1, "disagree": 0}, "mean_difference": 0.065, "mean_absolute_difference_as_percent_of_the_mean_size": 5.8, "mean_absolute_difference_in_changes_between_members_as_percent_of_their_mean_size": 20.8}, "rev-vdW-DF2 against r²SCAN+rVV10": {"on_each_member's_sign": {"agree": 2, "disagree": 0}, "on_each_pair's_order": {"agree": 1, "disagree": 0}, "mean_difference": 0.03, "mean_absolute_difference_as_percent_of_the_mean_size": 2.7, "mean_absolute_difference_in_changes_between_members_as_percent_of_their_mean_size": 0.0}, "RPBE against r²SCAN+rVV10": {"on_each_member's_sign": {"agree": 2, "disagree": 0}, "on_each_pair's_order": {"agree": 1, "disagree": 0}, "mean_difference": -0.78, "mean_absolute_difference_as_percent_of_the_mean_size": 69.0, "mean_absolute_difference_in_changes_between_members_as_percent_of_their_mean_size": 41.7}}}]}